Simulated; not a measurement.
{"formula": "C6H18Cl2CoN18O4", "space_group": "P1", "property": "band gap", "method": {"name": "HSE06, without phonons or spin–orbit coupling", "program": "dft", "known_error": "In our tests on 44 magnetic insulators of 3d metals, HSE06 missed the measured gap, mostly an edge of absorption, by 0.7 eV on average, and was usually too wide."}, "notes": ["The least direct gap is taken within one spin.", "Excitations within a partly filled d shell can absorb light far below this gap.", "Coordinates of k are in the reciprocal axes of the conventional cell.", "The remaining notes are on the crystal's structure and ground state.", "r²SCAN+rVV10 can choose the wrong magnetic order, or give one to a crystal that really has none."], "caution": "The crystal's structure or ground state is in some doubt; see the notes after the results.", "structure": {"cell": {"a": 6.112, "b": 8.982, "c": 9.186, "alpha": 119.19, "beta": 90.38, "gamma": 90.92}, "sites": [["Co", "1a", 0, 0, 0], ["C", "1a", 0.0758, 0.3178, 0.0274], ["C", "1a", 0.0804, 0.9829, 0.2807], ["C", "1a", 0.0935, 0.7183, 0.6907], ["C", "1a", 0.3994, 0.324, 0.9336], ["C", "1a", 0.4087, 0.0758, 0.3757], ["C", "1a", 0.4132, 0.6071, 0.6641], ["O", "1a", 0.1243, 0.331, 0.6733], ["O", "1a", 0.7963, 0.1806, 0.662], ["O", "1a", 0.8095, 0.4823, 0.8132], ["O", "1a", 0.8185, 0.3384, 0.5181], ["N", "1a", 0.1576, 0.1635, 0.9618], ["N", "1a", 0.1674, 0.0491, 0.1932], ["N", "1a", 0.176, 0.4959, 0.4082], ["N", "1a", 0.1919, 0.7939, 0.8377], ["N", "1a", 0.1949, 0.5965, 0.0688], ["N", "1a", 0.1947, 0.9399, 0.5126], ["N", "1a", 0.2249, 0.4234, 0.0139], ["N", "1a", 0.2264, 0.5996, 0.5773], ["N", "1a", 0.2275, 0.9967, 0.3972], ["N", "1a", 0.3644, 0.1674, 0.9026], ["N", "1a", 0.378, 0.1064, 0.2519], ["N", "1a", 0.3982, 0.7243, 0.8202], ["N", "1a", 0.7869, 0.2395, 0.1381], ["N", "1a", 0.8141, 0.866, 0.0781], ["N", "1a", 0.8184, 0.918, 0.7905], ["N", "1a", 0.8739, 0.3576, 0.0916], ["N", "1a", 0.8753, 0.9161, 0.2474], ["N", "1a", 0.8873, 0.7536, 0.6636], ["H", "1a", 0.1671, 0.3732, 0.3858], ["H", "1a", 0.2094, 0.0438, 0.6285], ["H", "1a", 0.2114, 0.6148, 0.9682], ["H", "1a", 0.3059, 0.5084, 0.3451], ["H", "1a", 0.3211, 0.6599, 0.151], ["H", "1a", 0.3212, 0.8606, 0.4973], ["H", "1a", 0.5431, 0.3727, 0.9019], ["H", "1a", 0.5505, 0.5259, 0.6069], ["H", "1a", 0.5538, 0.1061, 0.4532], ["H", "1a", 0.6254, 0.2185, 0.1051], ["H", "1a", 0.6514, 0.8892, 0.076], ["H", "1a", 0.6567, 0.9046, 0.8107], ["H", "1a", 0.7982, 0.2909, 0.2645], ["H", "1a", 0.8267, 0.8338, 0.2889], ["H", "1a", 0.8295, 0.0024, 0.7459], ["H", "1a", 0.834, 0.7373, 0.0052], ["H", "1a", 0.8411, 0.4829, 0.1693], ["H", "1a", 0.8417, 0.7224, 0.5446], ["Cl", "1a", 0.599, 0.677, 0.3388], ["Cl", "1a", 0.8879, 0.3333, 0.667]], "relaxed_in": "r²SCAN+rVV10", "starting_structure": "a measured one from the Crystallography Open Database"}, "values": {"band_gap_eV": 4.14, "gap_type": "indirect, but nearly direct", "valence_top_at": "zone-boundary point k = (0, 0.5, 0)", "conduction_bottom_at": "zone-boundary point k = (0.5, −0.5, 0.5)", "least_direct_gap_eV": 4.15, "least_direct_gap_at": "zone-boundary point k = (0, 0.5, 0)"}, "ground_state": {"method": "r²SCAN+rVV10", "program": "dft", "energy_above_hull_meV_per_atom": 431, "band_gap_eV": 1.46, "magnetic_order": "ferromagnetic", "kind_of_order_is_decided_in_this_method": false}, "notes_on_the_results": {"notes": ["Both edges belong to the majority spin.", "The remaining notes are on the crystal's structure and ground state.", "Its volume ends 7% smaller than in the measured structure from which it began. The calculation leaves out thermal and zero-point expansion.", "An atom of Co has a shortest bond of 1.89 Å, against 2.06 in the starting structure. So it may have ended in a lower spin state than the real crystal's, and then the structure, moments and gap aren't the real one's.", "The crystal's relaxation began in space group P3 with 49 atoms in the primitive cell, and didn't keep that symmetry.", "The magnetic order is undecided, since the orders that were compared may have ended in different structures or states."]}, "run_times": {"this_property": ["HSE06 single point with band energies (49 atoms, 24 k-points, bands at 6 k-points, spin-polarised): 2.7 min on 32 vCPUs (Intel Xeon)."]}}